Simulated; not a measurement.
{"formula": "Cd4TeSe3", "space_group": "P-43m", "property": "phonon-limited carrier mobility", "of": {"carriers": "holes"}, "method": {"name": "An attempt at the iterated Boltzmann equation with all phonons and electron–phonon matrix elements in PBEsol at the structure given, dipoles and quadrupoles included, on bands that our own script fitted to HSE06's, with spin–orbit coupling in the bands but not in the permittivities", "program": "ABINIT 10.8.3, and our DFT code for HSE06's bands"}, "notes": ["The mobility is the ordered model's. Order can split the bands' edges, and scattering by disorder is left out, so the disordered alloy's may be several times lower.", "The remaining notes are on the crystal's structure and ground state.", "Without spin–orbit coupling, a narrow gap in r²SCAN+rVV10 of a compound of Sb, Te, Hg or Tl can be too wide as well as too narrow.", "With spin–orbit coupling a gap in r²SCAN+rVV10 is usually too narrow, so it needn't be nearer the real one than the gap without."], "caution": "Some of these results are doubtful; see the notes after them.", "structure": {"cell": {"a": 6.206}, "sites": [["Cd", "4e", 0.2589, 0.2589, 0.2589], ["Te", "1a", 0, 0, 0], ["Se", "3c", 0, 0.5, 0.5]], "relaxed_in": "r²SCAN+rVV10", "starting_structure": "an ordered model of a disordered alloy, made by putting other elements into a structure from the Materials Project or the Crystallography Open Database and relaxing it with the learned potential PET-OMat"}, "values": {"drift_mobility_300K_cm2_per_V_s": null}, "ground_state": {"method": "r²SCAN+rVV10", "program": "our DFT code", "energy_above_hull_meV_per_atom": 11, "magnetic_order": "none"}, "notes_on_the_results": {"notes": ["No value is given, since with spin–orbit coupling, PBEsol leaves only 0.23 eV between the valence and conduction states at the band edge, and may even have them in the wrong order.", "The run's numbers follow all the same, and may be far off. Its mobility at 300 K came out at 69 cm²/(V s).", "The holes lie in one valley at Γ. The band's next maximum is 0.49 eV further from the gap, in one valley at R.", "Averaged over the holes at 300 K, their conductivity mass is 0.69 mₑ and their density-of-states mass 1.01 mₑ. The mobility and that conductivity mass imply that they lose their momentum every 27 fs.", "With PBEsol's gap widened by 0.99 eV, and without spin–orbit coupling, the electronic permittivity is 6.5 and the static one 9.9. The difference between their inverses, 0.054, and the polar phonons' energy set how strongly those of long wavelength scatter. The highest phonon has 24 meV, though the polar ones that scatter most may lie lower. At shorter wavelengths the scattering keeps more of PBEsol's own screening.", "With a third as many wavevectors for the carriers, the mobility is 12% lower, so a finer mesh would probably raise it further."], "on_the_method": {"known_error": "It leaves out defects, dopants, polarons and two-phonon scattering, and our tests, in which ten mobilities came out 0.7 to 3.2 times those measured, had no run that failed a check, as this one did."}}, "run_times": {"this_property": ["ABINIT, PBEsol search for band valleys with its ground state (8 atoms, bands with spin–orbit coupling): 31 min on 32 vCPUs (AMD EPYC).", "ABINIT, PBEsol DFPT electron–phonon coupling with its ground state and iterative Boltzmann mobilities (8 atoms, 3×3×3 q-mesh, k-meshes up to 32×32×32 near the band edge, bands with spin–orbit coupling): 4.9 h on 60 vCPUs (Intel Xeon)."]}}